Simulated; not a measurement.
{"formula": "Pb3Bi(PO4)3", "space_group": "Cc", "property": "an insulator's gap by GW with its levels iterated, and r²SCAN's screening held", "method": {"name": "evGW₀, starting from the crystal as relaxed in r²SCAN", "program": "VASP 6.6.1; our DFT code", "as_run": ["evGW₀, by VASP on top of our DFT code's G₀W₀, on the structure that r²SCAN relaxed in our DFT code, without spin–orbit coupling or phonons. The levels in G are iterated, while the orbitals and the screening stay r²SCAN's."], "by_quantity": ["band gap, least direct gap: evGW₀"], "in_general": "The quasiparticle levels are put back into the Green's function until they reproduce themselves, while the orbitals and the screening stay r²SCAN's. That suits s and p semiconductors, and fails where r²SCAN's bands are poor. Spin–orbit coupling and phonons are left out. On nine simple solids it missed measured gaps, with phonons' effect removed, by 0.1 eV on average and 0.4 at worst. Our DFT code calculates the first step and VASP the further cycles. Our own scripts extrapolate the first step in plane waves and k-points, add the cycles' change, and interpolate onto denser bands.", "caveats": ["The real crystal is cubic, with Pb and Bi mixed on one site. This is an ordered model of it."]}, "notes": ["evGW₀, by VASP on top of our DFT code's G₀W₀, on the structure that r²SCAN relaxed in our DFT code, without spin–orbit coupling or phonons. The levels in G are iterated, while the orbitals and the screening stay r²SCAN's."], "structure": {"cell": {"a": 10.427, "b": 14.722, "c": 9.016, "beta": 125.27}, "sites": [["Pb", "4a", 0, 0.0046, 0], ["Pb", "4a", 0.0809, 0.4289, 0.8598], ["Pb", "4a", 0.108, 0.2524, 0.2051], ["Bi", "4a", 0.3319, 0.168, 0.8545], ["P", "4a", 0.2502, 0.3702, 0.6072], ["P", "4a", 0.3135, 0.0618, 0.4823], ["P", "4a", 0.4455, 0.31, 0.2252], ["O", "4a", 0.0451, 0.1255, 0.6933], ["O", "4a", 0.079, 0.3448, 0.4468], ["O", "4a", 0.1569, 0.0768, 0.2985], ["O", "4a", 0.2546, 0.4041, 0.7708], ["O", "4a", 0.2697, 0.3339, 0.0995], ["O", "4a", 0.2885, 0.073, 0.6358], ["O", "4a", 0.305, 0.4453, 0.5376], ["O", "4a", 0.3518, 0.2837, 0.6595], ["O", "4a", 0.3727, 0.0374, -0.0003], ["O", "4a", 0.44, 0.127, 0.5103], ["O", "4a", 0.4686, 0.2116, 0.1837], ["O", "4a", 0.501, 0.3197, 0.4239]], "relaxed_in": "r²SCAN", "starting_structure": "a calculated one from the Materials Project"}, "values": {"band_gap_by_evGW₀_in_eV": 6.27, "least_direct_gap_by_evGW₀_in_eV": 6.32}, "notes_on_the_results": {"notes": ["Band gap by evGW₀: 6.27 eV, indirect, from the zone-boundary point k = (1, 0, −0.5) to a point near k = (0.08, 0.5, 0.17). The least direct gap is 6.32 eV, at a point near k = (0.92, 0, −0.53). Other k-points, in another valley or along a flat band, lie so near an edge in energy that whether the gap is direct is too close to tell. Taken at face value, the conduction band is 0.01 eV higher at a point near k = (0.12, 1, −0.41) than at a point near k = (0.08, 0.5, 0.17). Here k is in the reciprocal axes of the conventional cell.", "Between the two edge states r²SCAN gives a gap of 4.29 eV, one step of GW from it gives 6.02 and evGW₀ gives 6.27.", "One step keeps only the share Z of the correction, 0.79 at the top and 0.84 at the bottom, and iterating the levels restores part of the rest.", "Convergence: the first step is our DFT code's, extrapolated in its k-mesh and basis, with a remainder that is fitted to higher cutoffs in small cells. What the cycles add to it is VASP's, on 2 k-points with the screening cut off at 100 eV. The numerical error is about ±0.12 eV, its largest part from the first step's extrapolations.", "Spin–orbit coupling narrows r²SCAN's gap by 0.89 eV, which isn't included."], "on_the_method": {"caveats": ["The numerical error is about ±0.12 eV, its largest part from the first step's extrapolations."], "uncertainty_of_the_calculation": {"band gap": "0.12 eV"}}}, "run_times": {"this_calculation": ["Our DFT code, G₀W₀@r²SCAN quasiparticle energies with their ground state, 3 runs (38 atoms): from 40 s (1 k-point, 2,895 bands, 165 eV screening cutoff) to 86 s (2×2×2 k-mesh, 1,427 bands, 100 eV screening cutoff) on 16 vCPUs, summing to 3.0 min.", "Our DFT code, G₀W₀@r²SCAN quasiparticle energies with their ground state, 2 runs (38 atoms, 1 k-point): 17 s (1,427 bands, 100 eV screening cutoff) and 35 s (1,556 bands, 105 eV screening cutoff) on 4 vCPUs (AMD EPYC).", "Our DFT code, G₀W₀@r²SCAN quasiparticle energies with their ground state (38 atoms, 1 k-point, 5,555 bands, 260 eV screening cutoff): 2.2 min on 60 vCPUs (AMD EPYC).", "Our DFT code, r²SCAN single point with band energies, 2 runs (38 atoms, 3×3×3 k-mesh): 37 s (bands at 1 k-point) and 40 s (bands at 3 k-points) on 16 vCPUs (AMD EPYC).", "Our DFT code, r²SCAN+SOC single point with band energies (38 atoms, 3×3×3 k-mesh, with a search for the band edges over many further k-points): 2.8 min on 16 vCPUs (AMD EPYC)."]}}